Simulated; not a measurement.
{"formula": "Sc4Ga3Sn", "space_group": "Pmm2", "property": "electric field gradients and quadrupole couplings", "method": {"name": "r²SCAN", "program": "dft", "known_error": "In our tests on 74 crystals, 83 quadrupole couplings of various elements lay typically 10% from the measured ones, and within 25% four times in five, though small ones can be far off."}, "notes": ["The gradients are for atoms at rest. Vzz is the tensor's principal value of largest size. A coupling is the size of eQVzz/h, for the isotope's tabulated quadrupole moment Q (Stone, IAEA, INDC(NDS)-0833, 2021). A site's number counts its element's sites in the structure's order.", "Spin–orbit coupling is left out, which can move the gradients at and beside Sn. In our tests it moved some heavy elements' by next to nothing, and Bi's in Bi₂Se₃ by over half."], "caution": "Some of these results are doubtful; see the notes after them.", "structure": {"cell": {"a": 3.927, "b": 4.121, "c": 10.338}, "sites": [["Sc", "1a", 0, 0, 0], ["Sc", "1b", 0, 0.5, 0.4906], ["Sc", "1c", 0.5, 0, 0.7125], ["Sc", "1d", 0.5, 0.5, 0.2279], ["Ga", "1a", 0, 0, 0.2771], ["Ga", "1b", 0, 0.5, 0.7613], ["Ga", "1c", 0.5, 0, 0.4365], ["Sn", "1d", 0.5, 0.5, 0.9406]], "relaxed_in": "r²SCAN", "starting_structure": "a calculated one from the Alexandria database"}, "values": {"sites": {"Sc1": {"Vzz_1e21_V_per_m2": 0.48, "asymmetry": 0.89, "isotope": "45Sc", "quadrupole_coupling_size_MHz": 2.53, "highest_NQR_line_MHz": 0.496}, "Sc2": {"Vzz_1e21_V_per_m2": 0.88, "asymmetry": 0.51, "isotope": "45Sc", "quadrupole_coupling_size_MHz": 4.69, "highest_NQR_line_MHz": 0.977}, "Sc3": {"Vzz_1e21_V_per_m2": 0.79, "asymmetry": 0.26, "isotope": "45Sc", "quadrupole_coupling_size_MHz": 4.2, "highest_NQR_line_MHz": 0.895}, "Sc4": {"Vzz_1e21_V_per_m2": -0.42, "asymmetry": 0.9, "isotope": "45Sc", "quadrupole_coupling_size_MHz": 2.22, "highest_NQR_line_MHz": 0.435}, "Ga1": {"Vzz_1e21_V_per_m2": -2.61, "asymmetry": 0.92, "Vzz_axis": "along b", "isotope": "69Ga", "quadrupole_coupling_size_MHz": 10.8, "highest_NQR_line_MHz": 6.11}, "Ga2": {"Vzz_1e21_V_per_m2": -4.44, "asymmetry": 0.37, "Vzz_axis": "along b", "isotope": "69Ga", "quadrupole_coupling_size_MHz": 18.4, "highest_NQR_line_MHz": 9.39}, "Ga3": {"Vzz_1e21_V_per_m2": 3.09, "asymmetry": 0.74, "Vzz_axis": "along a", "isotope": "69Ga", "quadrupole_coupling_size_MHz": 12.8, "highest_NQR_line_MHz": 6.95}, "Sn": {"Vzz_1e21_V_per_m2": -8.97, "asymmetry": 0.08}}}, "ground_state": {"method": "r²SCAN", "program": "dft", "energy_above_hull_meV_per_atom": 27, "magnetic_order": "none"}, "notes_on_the_results": {"notes": ["By Löwdin's projections, Ga1's p orbital along the axis of Vzz holds 1.00 electrons, and the two across it 0.86 each on average; Ga2's p orbital along the axis of Vzz holds 1.02 electrons, and the two across it 0.83 each on average; Ga3's p orbital along the axis of Vzz holds 0.79 electrons, and the two across it 0.96 each on average. These counts move charge from anions to cations, so they compare only between sites with like neighbours, and to about 0.03 electron. In our tests an imbalance of under 0.2 electron followed the gradient poorly.", "At Sc1, Sc2, Sc3, Sc4 and Sn, a coarser mesh of k-points may change the gradient by up to a quarter, or by 0.04 × 10²¹ V/m² where it is small.", "Where the asymmetry is near 1, Vzz's sign and axis say little."]}, "run_times": {"this_property": ["r²SCAN single point with electric field gradients, 2 runs (8 atoms): 26 s (1,170 k-points) and 36 s (2,340 k-points) on 16 vCPUs (Intel Xeon).", "r²SCAN single point (8 atoms, 528 k-points): 55 s on 4 vCPUs (Intel Xeon).", "Together these used 20 vCPU-minutes."]}}